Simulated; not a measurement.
{"formula": "Al2Si2O7", "space_group": "C2/c", "property": "spin–orbit splittings at the band edges", "method": {"name": "r²SCAN with spin–orbit coupling", "program": "dft", "known_error": "In our tests on 11 semiconductors with no atom heavier than tellurium, r²SCAN's split-off energies were typically 5% under the measured ones (in Carrier and Wei, arXiv:cond-mat/0403409), while its gaps are usually too narrow, and its spin splittings have had only one test against measurement (Sakano et al., arXiv:1205.3005)."}, "notes": ["The bands, and so the gap, were made self-consistent with spin–orbit coupling, with no atom moved.", "The crystal has an inversion, which with time reversal keeps every level twofold, so no band's spins are split.", "Coordinates of k are in the reciprocal axes of the conventional cell.", "The remaining notes are on the crystal's structure and ground state.", "The gap in r²SCAN is typically 20 to 30% too narrow, by our tests."], "structure": {"cell": {"a": 6.91, "b": 7.656, "c": 9.4, "beta": 111.5}, "sites": [["Al", "8f", 0.1754, 0.0743, 0.4782], ["Si", "8f", 0.2386, 0.2533, 0.7953], ["O", "4e", 0, 0.6817, 0.25], ["O", "8f", 0.1078, 0.0901, 0.1055], ["O", "8f", 0.2144, 0.4209, 0.106], ["O", "8f", 0.2192, 0.2685, 0.366]], "relaxed_in": "r²SCAN", "starting_structure": "a calculated one from the Materials Project"}, "values": {"r²SCAN_gap_without_the_coupling_eV": 6.07, "r²SCAN_gap_with_the_coupling_eV": 6.07, "valence_top_at": "near k = (0.06, 0, 0.14)", "conduction_bottom_at": "Γ", "valence_spin_splitting_meV": 0, "valence_spin_splitting_coefficient_α_eV_Å": 0, "conduction_spin_splitting_meV": 0, "conduction_spin_splitting_coefficient_α_eV_Å": 0}, "ground_state": {"method": "r²SCAN", "program": "dft", "energy_above_hull_meV_per_atom": 8, "magnetic_order": "none"}, "notes_on_the_results": {"notes": ["Without the coupling, neither edge is a threefold level that lies clear of the other bands, so no split-off energy is given."]}, "run_times": {"this_property": ["r²SCAN+SOC single point with band energies (22 atoms, 45 k-points, with a search for the band edges): 2.2 min on 16 vCPUs (AMD EPYC)."]}}